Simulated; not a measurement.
{"formula": "Ba5Sn2Bi5", "space_group": "C2/m", "property": "Mössbauer parameters", "of": {"nucleus": "119Sn"}, "method": {"name": "r²SCAN+rVV10", "program": "dft", "known_error": "In our tests its isomer shifts missed 27 measured ones by 0.12 mm/s on average, and its splittings were typically a quarter off, and too large for tin(II)."}, "notes": ["The parameters are for atoms at rest. Velocities are for the γ ray of 23.87 keV. The splitting has the sign of eQVzz, for the excited level's tabulated quadrupole moment Q of −132 mb (Stone, IAEA, INDC(NDS)-0833, 2021).", "The isomer shift is against CaSnO₃ or SnO₂, from the density at the nucleus by a straight line that is fitted to the measured shifts of 27 sites. How well it ranks similar crystals hasn't been tested.", "Spin–orbit coupling is left out, which can move the gradients at and beside Sn and Bi. In our tests it moved some heavy elements' by next to nothing, and Bi's in Bi₂Se₃ by over half."], "structure": {"cell": {"a": 17.713, "b": 4.889, "c": 13.483, "beta": 126.32}, "sites": [["Ba", "2a", 0, 0, 0], ["Ba", "4i", 0.3201, 0, 0.4265], ["Ba", "4i", 0.3686, 0, 0.1808], ["Sn", "4i", 0.3542, 0, 0.7063], ["Bi", "2c", 0, 0, 0.5], ["Bi", "4i", 0.0458, 0, 0.2975], ["Bi", "4i", 0.3078, 0, 0.8812]], "relaxed_in": "r²SCAN+rVV10", "starting_structure": "a calculated one from the Alexandria database"}, "values": {"sites": {"Sn": {"isomer_shift_mm_per_s": 2.43, "quadrupole_splitting_mm_per_s": 1.54, "Vzz_1e21_V_per_m2": -18.3, "asymmetry": 0.27, "Vzz_axis": "at 70° to its shortest bond (to Bi)"}}}, "ground_state": {"method": "r²SCAN+rVV10", "program": "dft", "energy_above_hull_meV_per_atom": 68, "magnetic_order": "none"}, "notes_on_the_results": {"notes": ["By Löwdin's projections, Sn's valence shell holds 1.48 s and 2.59 p electrons, of which the p orbital along the axis of Vzz holds 1.03 electrons, and the two across it 0.78 each on average. These counts move charge from anions to cations, so they compare only between sites with like neighbours, and to about 0.03 electron. In our tests such counts followed large changes of a gradient, but not always those of about 10%. In a few test crystals an s electron was worth about +3.6 mm/s of shift, and a p electron −0.4."]}, "run_times": {"this_property": ["r²SCAN+rVV10 single point with electric field gradients, 2 runs (12 atoms): 21 s (200 k-points) and 36 s (432 k-points) on 16 vCPUs (Intel Xeon).", "r²SCAN+rVV10 single point (12 atoms, 200 k-points): 24 s on 16 vCPUs (Intel Xeon).", "Together these used 22 vCPU-minutes."]}}